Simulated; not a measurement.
{"formula": "TiCoNiRh", "space_group": "Pmmm", "property": "Bader charges", "method": {"name": "r²SCAN, with Bader's analysis of the density", "program": "our DFT code", "known_error": "In our tests on over 100 crystals, our DFT code's and VASP's mean charges of an element differed by 0.01 e in the median, and by about 0.3 e at most, in perchlorates, where our DFT code's match a calculation with all the electrons."}, "notes": ["A Bader charge is not an oxidation state: in a salt it's usually smaller, and in an alloy it also counts how the atoms share the space.", "Our own script averages the atoms' charges, and gives any maximum of the density on a bond between two like atoms of a non-metal or metalloid to those atoms.", "Electrons between the atoms, as in an electride, count as an atom's unless the density has a maximum there.", "The remaining notes are on the crystal's structure and ground state.", "r²SCAN puts the magnetic metals Cr, Fe and Co too low in energy beside many of their compounds, so one that has been made can seem unstable, most of all where that element is among its competing phases.", "r²SCAN can give a metal moments that are too large, or that the real one lacks, and can choose the wrong order."], "values": {"mean_charges_e": {"Ti": 1.47, "Co": -0.12, "Ni": -0.43, "Rh": -0.91}, "mean_basin_volumes_Å3": {"Ti": 8.9, "Co": 12.0, "Ni": 12.5, "Rh": 16.6}}, "structure": {"cell": {"a": 3.722, "b": 3.634, "c": 3.699}, "sites": [["Ti", "1a", 0, 0, 0], ["Co", "1d", 0.5, 0, 0.5], ["Ni", "1g", 0, 0.5, 0.5], ["Rh", "1f", 0.5, 0.5, 0]], "relaxed_in": "r²SCAN", "starting_structure": "a calculated one from the Alexandria database"}, "ground_state": {"method": "r²SCAN", "program": "our DFT code", "energy_above_hull_meV_per_atom": 43, "magnetic_order": "ferromagnetic"}, "run_times": {"this_property": ["Our DFT code, r²SCAN single point with Bader charges (4 atoms, 4,056 k-points, spin-polarised): 61 s on 16 vCPUs (AMD EPYC)."]}}